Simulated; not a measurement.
{"formula": "Mg6CdZnO8", "space_group": "P4/mmm", "property": "point defect", "of": {"defect": "In on Cd's site"}, "method": {"name": "r²SCAN supercell at one k-point, searched from several starting structures in PBEsol, corrected for its size, and set against HSE06's band edges", "program": "VASP 6.6.1, with our DFT code for the band edges and the permittivity, and pydefect 0.10.1 for the correction"}, "notes": ["Charges from +1 to −1 were calculated, in a supercell of 80 atoms whose images lie 9.6 Å apart. There, at one mean-value k-point, away from Γ, VASP relaxed ten defect structures with PBEsol, and then, with r²SCAN, the best at each charge that the defect held. A relaxation stops, often at its first step in the second functional, once it is predicted to gain under 4 meV more in the first or 8 meV in the second, and that gain is counted. One that runs out of steps may have up to 50 meV left. The size correction (after Kumagai and Oba) uses a static permittivity of 12.9 to 15.3 by axis.", "The remaining notes are on the crystal's structure and ground state.", "The gap of an oxide of Zn, Cd, In or tetravalent Sn in r²SCAN is often half the real one."], "caution": "Some of these results are doubtful; see the notes after them.", "values": {"host_band_gap_eV": 2.96, "stable_charges": [1, 0], "further_charges_may_be_stable": true, "transition_levels": [{"charges": "+1/0", "above_valence_band_eV": 2.94, "below_conduction_band_eV": 0.02, "kind": "shallow donor"}], "formation_energy_with_fermi_level_at_valence_band_top_eV": {"+1": -1.75, "0": 1.19}, "formation_energy_with_fermi_level_in_mid_gap_eV": -0.27, "growth_for_these_energies": {"favours_the_defect": "most", "chemical_potentials_from_elements_at_0_K_eV": {"In": -0.92, "Cd": 0.0}, "in_equilibrium_with": ["the phases into which the crystal would decompose, in its place", "elemental Cd", "solid CdO from the Materials Project", "solid CdIn₂O₄ from the Materials Project"]}}, "structure": {"cell": {"a": 4.32, "c": 8.57}, "sites": [["Mg", "1a", 0, 0, 0], ["Mg", "1b", 0, 0, 0.5], ["Mg", "4i", 0, 0.5, 0.2565], ["Cd", "1c", 0.5, 0.5, 0], ["Zn", "1d", 0.5, 0.5, 0.5], ["O", "2e", 0, 0.5, 0.5], ["O", "2f", 0, 0.5, 0], ["O", "2g", 0, 0, 0.25], ["O", "2h", 0.5, 0.5, 0.2651]], "relaxed_in": "r²SCAN", "starting_structure": "a calculated one from the Materials Project"}, "ground_state": {"method": "r²SCAN", "program": "our DFT code", "energy_above_hull_meV_per_atom": 79, "magnetic_order": "none"}, "notes_on_the_results": {"notes": ["Aligned by the mean electrostatic potential, HSE06's valence-band top lies 0.78 eV below r²SCAN's, and its conduction-band bottom 0.14 eV above r²SCAN's, whose gap is 2.04 eV with the supercell's settings. Unless it is said below, a deep level stays put while those edges move, so its depth changes by that edge's shift.", "The level (+1/0) is shallow: no deeper state of its electron was found by a search that began in PBEsol, and a hydrogen-like model with a calculated band mass of 0.3 free-electron masses binds it by roughly 0.019 eV.", "At a charge of +1, it has 6 O at 2.09 to 2.18 Å, where Cd had 6 O at 2.16 to 2.27 Å.", "These energies put the crystal 79 meV per atom above its competing phases of other formulas, so it is taken as level with them, which narrows the chemical potentials' range or fixes them.", "At a charge of −1 the extra electrons spread widely from each of the search's usual starting structures that settled in PBEsol, whose conduction band lies too low. So four distorted starting structures were relaxed again at a k-point where that band lies 1.18 eV higher. None gave a settled structure with those electrons localised in the gap. A DX centre isn't ruled out.", "O₂ is taken as no richer than at 1000 K and 1 bar, and all else is at 0 K. With the Fermi level less than 1.75 eV above the valence-band top its energy is below zero, so it would form until it had pushed the Fermi level back. No growth is in equilibrium with so unstable a crystal. Its own atoms' chemical potentials are on average 0.08 eV higher than those that are used, and one element's may be many times that, which would shift the formation energies, but not the levels.", "Only the nearest neighbours are listed, so longer bonds may be left out. HSE06 often makes so wide a gap too narrow, by a few tenths of an eV or, in the widest, by over 2 eV, so levels may lie further from one edge or both than is given, and one just inside the true gap may be missed. The edges' error also passes into the formation energies of charged states, and of those with a shallow or localised carrier.", "Another form of this crystal is 1 meV per atom lower, so this one may be unstable to a distortion that this supercell can't hold."], "on_the_method": {"known_error": "Twenty donors' levels were 0.15 eV from measured ones on average, but the seven deeper than 0.1 eV were 0.4 off and the worst 1.4; formation energies were 0.5 eV off for Schottky and Frenkel pairs, nearly all in halides, and a like calculation of neutral oxygen vacancies was 0.8 eV off."}}, "run_times": {"this_property": ["Our DFT code, r²SCAN single point (16 atoms, 64 k-points): 8 s on 4 vCPUs (Intel Xeon).", "Our DFT code, HSE06 single point (16 atoms, 64 k-points): 21 s on 16 vCPUs (Intel Xeon).", "Our DFT code, r²SCAN single point with band energies (16 atoms, 128 k-points, bands at 4 k-points): 10 s on 4 vCPUs (Intel Xeon).", "Our DFT code, r²SCAN DFPT Γ-point phonons, permittivity and Born charges with their ground state (16 atoms, 64 k-points, further k-points of its own for the field's response): 37 s on 16 vCPUs (AMD EPYC).", "pydefect, finite-size charge corrections, 9 runs: 2 to 4 s each on 4 vCPUs (AMD EPYC), summing to 25 s.", "Its runs, timed or not, include those on the perfect crystal, and any on an element, but not those behind its hull of competing phases."]}}